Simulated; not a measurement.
{"formula": "Ti3V2O9", "space_group": "C2/c", "property": "infrared spectrum", "method": {"name": "r²SCAN+U (U = 1.4 eV on Ti and 1 eV on V), from the harmonic vibrations at Γ and the Born charges, with those charges from Berry phases, and with the electronic permittivity in HSE06", "program": "dft", "known_error": "In our tests of r²SCAN on 200 measured infrared and Raman lines of 41 crystals, half of the frequencies were within 1.6% and nine in ten within 7%, soft ones worst, but no intensity was compared with a measurement; none of those tests was on a magnet."}, "notes": ["In our tests HSE06's electronic permittivity was 5% below the measured one in MnO, and 7 to 25% below PBEsol+U's in four oxides.", "By symmetry, the optical modes are 19Ag + 20Bg, seen in Raman spectra alone; and 21Au + 21Bu, seen in infrared spectra alone.", "Only a few kinds of bond are examined in naming a mode's motion, so it may also stretch others.", "The lines are at their harmonic, transverse frequencies. Stability away from Γ wasn't calculated. Intensities are areas, averaged over directions and for a mole of the formula as it's written. A relative one has the largest as 100, and is null where symmetry forbids the line. Brackets give the direction of the field that is absorbed. Only the main shares of the kinetic energy are given.", "The remaining notes are on the crystal's structure and ground state.", "In our tests on oxides, the gap in r²SCAN with a U missed measured ones by 0.5 eV on average, and was about as often too wide as too narrow.", "r²SCAN+U can choose the wrong magnetic order, or give one to a crystal that really has none."], "values": {"infrared_active_lines": 42, "strongest_line_cm-1": 289, "its_intensity_km_per_mol": 3103, "total_intensity_km_per_mol": 25123, "highest_polar_longitudinal_frequency_cm-1": 834, "lines": [{"frequency_cm-1": 83, "symmetry": "Bu (⊥ b)", "relative_intensity": 7, "raman_active": false, "kinetic_energy": "Ti 89%"}, {"frequency_cm-1": 118, "symmetry": "Au (∥ b)", "relative_intensity": 5, "raman_active": false, "kinetic_energy": "Ti 82%"}, {"frequency_cm-1": 120, "symmetry": "Bu (⊥ b)", "relative_intensity": 21, "raman_active": false, "kinetic_energy": "Ti 51%, V 35%"}, {"frequency_cm-1": 148, "symmetry": "Au (∥ b)", "relative_intensity": 0, "raman_active": false, "kinetic_energy": "Ti 51%, V 30%, O 19%"}, {"frequency_cm-1": 164, "symmetry": "Bg", "relative_intensity": null, "raman_active": true, "kinetic_energy": "Ti 45%, V 28%, O 27%"}, {"frequency_cm-1": 166, "symmetry": "Bu (⊥ b)", "relative_intensity": 7, "raman_active": false, "kinetic_energy": "V 52%, O 27%, Ti 21%"}, {"frequency_cm-1": 171, "symmetry": "Ag", "relative_intensity": null, "raman_active": true, "kinetic_energy": "Ti 89%"}, {"frequency_cm-1": 183, "symmetry": "Bu (⊥ b)", "relative_intensity": 39, "raman_active": false, "kinetic_energy": "Ti 71%, O 16%"}, {"frequency_cm-1": 202, "symmetry": "Ag", "relative_intensity": null, "raman_active": true, "kinetic_energy": "V 76%"}, {"frequency_cm-1": 210, "symmetry": "Au (∥ b)", "relative_intensity": 30, "raman_active": false, "kinetic_energy": "Ti 41%, O 35%, V 24%"}, {"frequency_cm-1": 211, "symmetry": "Bg", "relative_intensity": null, "raman_active": true, "kinetic_energy": "O 56%, Ti 22%, V 21%"}, {"frequency_cm-1": 216, "symmetry": "Bg", "relative_intensity": null, "raman_active": true, "kinetic_energy": "O 55%, V 28%, Ti 17%"}, {"frequency_cm-1": 219, "symmetry": "Ag", "relative_intensity": null, "raman_active": true, "kinetic_energy": "V 65%, Ti 19%, O 15%"}, {"frequency_cm-1": 227, "symmetry": "Au (∥ b)", "relative_intensity": 7, "raman_active": false, "kinetic_energy": "O 54%, Ti 25%, V 20%"}, {"frequency_cm-1": 229, "symmetry": "Bu (⊥ b)", "relative_intensity": 20, "raman_active": false, "kinetic_energy": "O 65%, Ti 25%"}, {"frequency_cm-1": 237, "symmetry": "Bg", "relative_intensity": null, "raman_active": true, "kinetic_energy": "O 44%, V 39%, Ti 17%"}, {"frequency_cm-1": 246, "symmetry": "Bu (⊥ b)", "relative_intensity": 23, "raman_active": false, "kinetic_energy": "Ti 63%, O 22%, V 15%"}, {"frequency_cm-1": 263, "symmetry": "Au (∥ b)", "relative_intensity": 6, "raman_active": false, "kinetic_energy": "O 50%, Ti 27%, V 23%"}, {"frequency_cm-1": 264, "symmetry": "Ag", "relative_intensity": null, "raman_active": true, "kinetic_energy": "O 59%, Ti 33%"}, {"frequency_cm-1": 268, "symmetry": "Bu (⊥ b)", "relative_intensity": 73, "raman_active": false, "kinetic_energy": "O 61%, Ti 28%"}, {"frequency_cm-1": 274, "symmetry": "Au (∥ b)", "relative_intensity": 4, "raman_active": false, "kinetic_energy": "O 79%"}, {"frequency_cm-1": 275, "symmetry": "Bg", "relative_intensity": null, "raman_active": true, "kinetic_energy": "V 44%, O 34%, Ti 23%"}, {"frequency_cm-1": 275, "symmetry": "Ag", "relative_intensity": null, "raman_active": true, "kinetic_energy": "Ti 62%, O 27%"}, {"frequency_cm-1": 289, "symmetry": "Au (∥ b)", "relative_intensity": 100, "raman_active": false, "kinetic_energy": "O 54%, Ti 35%", "motion": "stretches Ti–O"}, {"frequency_cm-1": 295, "symmetry": "Bu (⊥ b)", "relative_intensity": 66, "raman_active": false, "kinetic_energy": "O 56%, Ti 42%"}, {"frequency_cm-1": 306, "symmetry": "Au (∥ b)", "relative_intensity": 3, "raman_active": false, "kinetic_energy": "O 54%, V 31%, Ti 16%", "motion": "stretches V–O"}, {"frequency_cm-1": 307, "symmetry": "Ag", "relative_intensity": null, "raman_active": true, "kinetic_energy": "O 86%"}, {"frequency_cm-1": 307, "symmetry": "Bu (⊥ b)", "relative_intensity": 1, "raman_active": false, "kinetic_energy": "O 72%, Ti 15%"}, {"frequency_cm-1": 312, "symmetry": "Ag", "relative_intensity": null, "raman_active": true, "kinetic_energy": "O 56%, V 44%"}, {"frequency_cm-1": 316, "symmetry": "Bu (⊥ b)", "relative_intensity": 24, "raman_active": false, "kinetic_energy": "O 79%"}, {"frequency_cm-1": 319, "symmetry": "Bg", "relative_intensity": null, "raman_active": true, "kinetic_energy": "V 76%"}, {"frequency_cm-1": 326, "symmetry": "Ag", "relative_intensity": null, "raman_active": true, "kinetic_energy": "O 54%, V 24%, Ti 22%"}, {"frequency_cm-1": 333, "symmetry": "Au (∥ b)", "relative_intensity": 13, "raman_active": false, "kinetic_energy": "O 86%"}, {"frequency_cm-1": 339, "symmetry": "Bg", "relative_intensity": null, "raman_active": true, "kinetic_energy": "O 50%, Ti 32%, V 18%"}, {"frequency_cm-1": 352, "symmetry": "Bu (⊥ b)", "relative_intensity": 0, "raman_active": false, "kinetic_energy": "O 61%, V 30%", "motion": "stretches V–O"}, {"frequency_cm-1": 359, "symmetry": "Au (∥ b)", "relative_intensity": 16, "raman_active": false, "kinetic_energy": "Ti 69%, O 31%"}, {"frequency_cm-1": 360, "symmetry": "Bu (⊥ b)", "relative_intensity": 46, "raman_active": false, "kinetic_energy": "O 69%, Ti 29%", "motion": "stretches Ti–O"}, {"frequency_cm-1": 365, "symmetry": "Bg", "relative_intensity": null, "raman_active": true, "kinetic_energy": "O 73%, Ti 17%"}, {"frequency_cm-1": 373, "symmetry": "Ag", "relative_intensity": null, "raman_active": true, "kinetic_energy": "O 36%, Ti 33%, V 31%"}, {"frequency_cm-1": 378, "symmetry": "Au (∥ b)", "relative_intensity": 23, "raman_active": false, "kinetic_energy": "O 62%, V 28%", "motion": "stretches V–O"}, {"frequency_cm-1": 379, "symmetry": "Bg", "relative_intensity": null, "raman_active": true, "kinetic_energy": "O 96%", "motion": "stretches V–O"}, {"frequency_cm-1": 407, "symmetry": "Au (∥ b)", "relative_intensity": 28, "raman_active": false, "kinetic_energy": "Ti 52%, O 39%", "motion": "stretches Ti–O"}, {"frequency_cm-1": 416, "symmetry": "Ag", "relative_intensity": null, "raman_active": true, "kinetic_energy": "O 89%", "motion": "stretches V–O"}, {"frequency_cm-1": 419, "symmetry": "Bu (⊥ b)", "relative_intensity": 17, "raman_active": false, "kinetic_energy": "O 79%", "motion": "stretches V–O"}, {"frequency_cm-1": 423, "symmetry": "Bg", "relative_intensity": null, "raman_active": true, "kinetic_energy": "O 89%"}, {"frequency_cm-1": 425, "symmetry": "Bg", "relative_intensity": null, "raman_active": true, "kinetic_energy": "O 95%", "motion": "stretches Ti–O"}, {"frequency_cm-1": 429, "symmetry": "Bu (⊥ b)", "relative_intensity": 47, "raman_active": false, "kinetic_energy": "O 83%, Ti 16%", "motion": "stretches Ti–O"}, {"frequency_cm-1": 429, "symmetry": "Ag", "relative_intensity": null, "raman_active": true, "kinetic_energy": "O 97%", "motion": "stretches V–O"}, {"frequency_cm-1": 434, "symmetry": "Ag", "relative_intensity": null, "raman_active": true, "kinetic_energy": "O 86%", "motion": "stretches Ti–O"}, {"frequency_cm-1": 436, "symmetry": "Bu (⊥ b)", "relative_intensity": 42, "raman_active": false, "kinetic_energy": "O 83%", "motion": "stretches V–O"}, {"frequency_cm-1": 441, "symmetry": "Bg", "relative_intensity": null, "raman_active": true, "kinetic_energy": "Ti 49%, O 42%"}, {"frequency_cm-1": 442, "symmetry": "Ag", "relative_intensity": null, "raman_active": true, "kinetic_energy": "O 95%", "motion": "stretches Ti–O"}, {"frequency_cm-1": 442, "symmetry": "Au (∥ b)", "relative_intensity": 6, "raman_active": false, "kinetic_energy": "O 74%, Ti 23%"}, {"frequency_cm-1": 448, "symmetry": "Bg", "relative_intensity": null, "raman_active": true, "kinetic_energy": "O 76%, Ti 23%", "motion": "stretches Ti–O"}, {"frequency_cm-1": 452, "symmetry": "Bu (⊥ b)", "relative_intensity": 49, "raman_active": false, "kinetic_energy": "O 86%", "motion": "stretches Ti–O and V–O"}, {"frequency_cm-1": 454, "symmetry": "Au (∥ b)", "relative_intensity": 5, "raman_active": false, "kinetic_energy": "O 48%, V 26%, Ti 26%", "motion": "stretches Ti–O"}, {"frequency_cm-1": 465, "symmetry": "Au (∥ b)", "relative_intensity": 3, "raman_active": false, "kinetic_energy": "O 74%"}, {"frequency_cm-1": 468, "symmetry": "Ag", "relative_intensity": null, "raman_active": true, "kinetic_energy": "O 100%"}, {"frequency_cm-1": 473, "symmetry": "Au (∥ b)", "relative_intensity": 2, "raman_active": false, "kinetic_energy": "O 79%", "motion": "stretches Ti–O and V–O"}, {"frequency_cm-1": 475, "symmetry": "Bg", "relative_intensity": null, "raman_active": true, "kinetic_energy": "O 89%"}, {"frequency_cm-1": 488, "symmetry": "Bu (⊥ b)", "relative_intensity": 37, "raman_active": false, "kinetic_energy": "O 91%", "motion": "stretches Ti–O"}, {"frequency_cm-1": 510, "symmetry": "Au (∥ b)", "relative_intensity": 4, "raman_active": false, "kinetic_energy": "O 63%, Ti 27%"}, {"frequency_cm-1": 510, "symmetry": "Bg", "relative_intensity": null, "raman_active": true, "kinetic_energy": "O 99%", "motion": "stretches Ti–O"}, {"frequency_cm-1": 514, "symmetry": "Bu (⊥ b)", "relative_intensity": 0, "raman_active": false, "kinetic_energy": "O 89%", "motion": "stretches Ti–O and V–O"}, {"frequency_cm-1": 527, "symmetry": "Au (∥ b)", "relative_intensity": 8, "raman_active": false, "kinetic_energy": "O 89%", "motion": "stretches V–O and Ti–O"}, {"frequency_cm-1": 537, "symmetry": "Bg", "relative_intensity": null, "raman_active": true, "kinetic_energy": "O 94%", "motion": "stretches V–O"}, {"frequency_cm-1": 539, "symmetry": "Au (∥ b)", "relative_intensity": 2, "raman_active": false, "kinetic_energy": "O 82%, Ti 18%", "motion": "stretches Ti–O"}, {"frequency_cm-1": 550, "symmetry": "Ag", "relative_intensity": null, "raman_active": true, "kinetic_energy": "O 98%", "motion": "stretches Ti–O and V–O"}, {"frequency_cm-1": 557, "symmetry": "Bg", "relative_intensity": null, "raman_active": true, "kinetic_energy": "O 87%", "motion": "stretches V–O and Ti–O"}, {"frequency_cm-1": 561, "symmetry": "Bu (⊥ b)", "relative_intensity": 3, "raman_active": false, "kinetic_energy": "O 95%", "motion": "stretches V–O and Ti–O"}, {"frequency_cm-1": 562, "symmetry": "Ag", "relative_intensity": null, "raman_active": true, "kinetic_energy": "O 98%", "motion": "stretches Ti–O"}, {"frequency_cm-1": 579, "symmetry": "Ag", "relative_intensity": null, "raman_active": true, "kinetic_energy": "O 95%", "motion": "stretches V–O"}, {"frequency_cm-1": 620, "symmetry": "Bu (⊥ b)", "relative_intensity": 13, "raman_active": false, "kinetic_energy": "O 75%, Ti 24%", "motion": "stretches Ti–O and V–O"}, {"frequency_cm-1": 636, "symmetry": "Bg", "relative_intensity": null, "raman_active": true, "kinetic_energy": "O 93%", "motion": "stretches V–O and Ti–O"}, {"frequency_cm-1": 643, "symmetry": "Ag", "relative_intensity": null, "raman_active": true, "kinetic_energy": "O 98%", "motion": "stretches Ti–O"}, {"frequency_cm-1": 652, "symmetry": "Au (∥ b)", "relative_intensity": 0, "raman_active": false, "kinetic_energy": "O 90%", "motion": "stretches V–O"}, {"frequency_cm-1": 671, "symmetry": "Au (∥ b)", "relative_intensity": 0, "raman_active": false, "kinetic_energy": "O 92%", "motion": "stretches Ti–O"}, {"frequency_cm-1": 687, "symmetry": "Bu (⊥ b)", "relative_intensity": 8, "raman_active": false, "kinetic_energy": "O 95%", "motion": "stretches Ti–O"}, {"frequency_cm-1": 723, "symmetry": "Bg", "relative_intensity": null, "raman_active": true, "kinetic_energy": "O 96%", "motion": "stretches Ti–O"}, {"frequency_cm-1": 787, "symmetry": "Ag", "relative_intensity": null, "raman_active": true, "kinetic_energy": "O 90%", "motion": "stretches Ti–O and V–O"}, {"frequency_cm-1": 801, "symmetry": "Bg", "relative_intensity": null, "raman_active": true, "kinetic_energy": "O 94%", "motion": "stretches Ti–O"}]}, "structure": {"cell": {"a": 16.96, "b": 5.032, "c": 7.075, "beta": 105.66}, "sites": [["Ti", "4a", 0, 0, 0], ["Ti", "8f", 0.2156, 0.0027, 0.076], ["V", "8f", 0.0749, 0.5004, 0.3953], ["O", "4e", 0, 0.8206, 0.25], ["O", "8f", 0.0442, 0.3402, 0.1261], ["O", "8f", 0.1082, 0.1436, 0.521], ["O", "8f", 0.1767, 0.33, 0.9332], ["O", "8f", 0.2263, 0.1734, 0.3209]], "relaxed_in": "r²SCAN+U (U = 1.4 eV on Ti and 1 eV on V)", "starting_structure": "a calculated one from the Open Quantum Materials Database"}, "ground_state": {"method": "r²SCAN+U", "program": "dft", "energy_above_hull_meV_per_atom": 14, "magnetic_order": "antiferromagnetic"}, "notes_on_the_results": {"notes": ["The Born charges, as means over directions and each element's atoms, are 6.28 for Ti, 3.48 for V and −2.87 for O. A line's dipole needn't follow from the mean Born charges, since their principal values run from 2.86 to 4.26 for V and from −5.04 to −1.14 for O."]}, "run_times": {"this_property": ["r²SCAN+U finite-difference Γ-point phonons with their ground state (28 atoms, 80 k-points, spin-polarised): 2.0 h on 16 vCPUs (AMD EPYC).", "r²SCAN+U single point with Berry-phase polarisation, 43 runs (28 atoms, 384 k-points, spin-polarised): 6.7 to 15 min each on 32 vCPUs (AMD EPYC), summing to 7.3 h.", "HSE06 single point (28 atoms, 36 k-points, spin-polarised): 24 min on 16 vCPUs (AMD EPYC).", "HSE06 DFPT permittivity and Born charges with their ground state (28 atoms, 36 k-points, spin-polarised): 81 min on 32 vCPUs (AMD EPYC).", "Together these used 315 vCPU-hours."]}}